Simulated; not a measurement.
{"material": "amorphous In₂O₃ on monolayer WSe₂", "family": "amorphous insulators on monolayer channels", "design": {"channel": "WSe2", "host": "In", "guest": null, "share": 0.2, "nitrogen": 0}, "what": "one periodic stack of amorphous In₂O₃ and monolayer WSe₂, with two interfaces", "formula": "In56W12H8O88Se24", "method": "A stack is periodic, with one perfect trigonal prismatic sheet of 12 formula units between the two faces of a film of the insulator. The film was melted and quenched alone by the learned potential PET-MAD, with every mass set to 25 u, and four hydrogens on each face, which extra anions balance (two H₂O in an oxide). Restraints kept it within 21 Å, the anions apart, and each hydrogen on an anion near its face. That potential, with D3's dispersion, laid the sheet on the film and set the stack's height. Then r²SCAN+rVV10 relaxed its atoms for up to about eight steps at Γ, and r²SCAN at one other k-point lined up the sheet and the film's middle by the potentials at their atoms. The insulator's edges are medians over 6 cells of the glass alone, which PET-MAD quenched and r²SCAN relaxed. They are from PBE0 with 1/ε∞ of exact exchange, in one snapshot of PET-MAD's zero-point and 300 K vibrations. The sheet is cut from the 2H crystal, as r²SCAN+rVV10 relaxes that. Its edges are the free sheet's in HSE06, each moved as spin–orbit coupling moves r²SCAN's. The code is our DFT code, but for the crystal, the spin–orbit shifts and the glass's ε∞, which are VASP's.", "check_against_measurements": {"summary": "This method failed its check, against 20 barriers for holes by photoemission on MoS₂ and WS₂ of one or more layers. A change of insulator was 1.31 eV off (root mean square), where 0.5 was allowed and predicting no change gives 1.28. The values were 1.0 eV off, and the worst, one each of TiO₂ and ZnO, 2.5 eV. Three changes of channel on silica were 0.95 eV off, against 0.57. Six conduction edges by internal photoemission were from 0.4 eV too low to 1.4 eV too high. These figures are from before hydrogen was tethered to the anions in the melt. The channel's gap, which the barrier for electrons subtracts, is unchecked, as are the density, the permittivity and the bonds.", "properties": {}}, "caveats": ["The barriers rest on the dipoles of the film's faces, which the potential and the assumed amount of hydrogen set, and the standard errors leave that out. The potential feels no long-range field, and nothing keeps a film unpolarised. So a stack's barriers are for the film's middle, between faces whose own can differ by 2 eV. An insulator that is grown on a sheet may meet it quite differently, and its screening of the sheet's gap isn't included.", "A stack has a gap if r²SCAN gives it over 0.3 eV at its one k-point. The others are averaged in, and the mean is unsound if they are the majority.", "By our own rule, a cell is partly crystallised if its cations' strongest Bragg peak is over half a perfect crystal's. Glassy ones have 0.15 to 0.4 of it, and some lie between.", "The hybrid's gaps of these glasses can miss those of real films by about 2 eV either way. Silica's is 9.9 eV against a measured 8.9 (Afanas'ev and Stesmans, 2000).", "The quick quench leaves defects in some films, such as molecules of water, or silicon with under four anions."], "this_stack": {"electron_barrier_ev": -1.661, "hole_barrier_ev": 2.251, "r2scan_gap_at_one_k_point_ev": 1.029}, "mean_of_all_stacks": {"electron_barrier_ev": -1.745, "hole_barrier_ev": 2.335, "percent_with_a_gap": 100.0}, "partly_crystallised": false, "strongest_bragg_peak_of_the_cations": 0.357, "closest_pair_across_without_hydrogen": {"atoms": "Se–O", "angstrom": 2.96}, "hydrogens_on_no_anion": 0, "oxygens_with_two_or_more_hydrogens": 0, "quench_ps": 15.6, "structure_from_learned_potential": {"lattice_angstrom": [[11.424, 0.0, 0.0], [-5.712, 9.894, 0.0], [0.0, 0.0, 25.287]], "sites_fractional": [["W", 0.1266, 0.6635, 0.0567], ["Se", 0.7932, 0.3316, 0.9912], ["Se", 0.7922, 0.3301, 0.1227], ["W", 0.2929, 0.9966, 0.0569], ["Se", 0.9598, 0.6642, 0.9918], ["Se", 0.9611, 0.6636, 0.123], ["W", 0.1267, 0.1639, 0.0573], ["Se", 0.7929, 0.8321, 0.9936], ["Se", 0.7937, 0.8321, 0.1239], ["W", 0.2947, 0.4975, 0.0573], ["Se", 0.96, 0.1639, 0.9914], ["Se", 0.9607, 0.1652, 0.1234], ["W", 0.4589, 0.8302, 0.0566], ["Se", 0.128, 0.4961, 0.9918], ["Se", 0.1265, 0.497, 0.1222], ["W", 0.4604, 0.3318, 0.057], ["Se", 0.1255, 0.9963, 0.992], ["Se", 0.1278, 0.9977, 0.1234], ["W", 0.6261, 0.6648, 0.0582], ["Se", 0.2933, 0.3299, 0.9914], ["Se", 0.2939, 0.3308, 0.123], ["W", 0.7934, 0.9991, 0.0578], ["Se", 0.4612, 0.6639, 0.9912], ["Se", 0.4591, 0.6649, 0.1236], ["W", 0.6263, 0.1647, 0.0564], ["Se", 0.2929, 0.8305, 0.9906], ["Se", 0.2915, 0.8289, 0.1222], ["W", 0.7933, 0.4977, 0.0575], ["Se", 0.4593, 0.1645, 0.9908], ["Se", 0.4595, 0.164, 0.1221], ["W", 0.9604, 0.8307, 0.0582], ["Se", 0.627, 0.4992, 0.9921], ["Se", 0.627, 0.4986, 0.1229], ["W", 0.959, 0.3301, 0.0571], ["Se", 0.6272, 0.9977, 0.991], ["Se", 0.6245, 0.9976, 0.1217], ["O", 0.9823, 0.4753, 0.881], ["O", 0.0565, 0.7278, 0.5583], ["O", 0.7845, 0.6954, 0.4809], ["In", 0.6787, 0.3904, 0.7522], ["O", 0.9337, 0.1337, 0.6075], ["O", 0.0634, 0.4162, 0.4544], ["O", 0.4182, 0.248, 0.3918], ["O", 0.3286, 0.0899, 0.4814], ["O", 0.5609, 0.4133, 0.6883], ["O", 0.6071, 0.3063, 0.5104], ["In", 0.371, 0.3978, 0.4148], ["O", 0.0302, 0.0022, 0.3543], ["In", 0.7483, 0.5261, 0.401], ["In", 0.336, 0.2731, 0.8346], ["O", 0.1965, 0.5279, 0.2432], ["In", 0.0012, 0.3553, 0.2594], ["In", 0.0292, 0.2229, 0.4719], ["O", 0.9002, 0.0185, 0.4741], ["In", 0.3207, 0.4214, 0.5639], ["O", 0.8796, 0.2923, 0.6722], ["O", 0.1057, 0.3852, 0.3363], ["O", 0.4138, 0.3152, 0.5947], ["O", 0.8453, 0.6706, 0.2398], ["In", 0.8338, 0.9575, 0.8111], ["O", 0.654, 0.9784, 0.6093], ["O", 0.7002, 0.8296, 0.4035], ["O", 0.6182, 0.1889, 0.7262], ["O", 0.8139, 0.1243, 0.8205], ["O", 0.3738, 0.6466, 0.393], ["O", 0.8728, 0.4159, 0.5708], ["In", 0.1263, 0.6627, 0.2616], ["In", 0.5176, 0.1875, 0.4447], ["In", 0.9588, 0.4034, 0.3795], ["In", 0.8969, 0.7238, 0.7252], ["O", 0.0414, 0.5965, 0.339], ["O", 0.172, 0.2296, 0.4134], ["In", 0.9108, 0.5999, 0.8437], ["O", 0.7104, 0.0159, 0.2385], ["O", 0.8673, 0.3702, 0.7796], ["O", 0.2558, 0.1285, 0.8892], ["In", 0.9639, 0.8366, 0.2966], ["O", 0.5496, 0.0309, 0.4221], ["O", 0.9514, 0.4942, 0.2243], ["O", 0.3037, 0.6604, 0.7962], ["In", 0.6357, 0.6835, 0.3379], ["O", 0.3239, 0.7717, 0.302], ["In", 0.8114, 0.3737, 0.49], ["In", 0.2566, 0.5927, 0.4635], ["In", 0.5855, 0.6016, 0.659], ["In", 0.801, 0.9479, 0.6543], ["In", 0.2219, 0.7868, 0.8031], ["In", 0.3685, 0.2484, 0.6745], ["O", 0.8265, 0.3284, 0.308], ["O", 0.502, 0.6696, 0.2802], ["O", 0.9204, 0.542, 0.4395], ["In", 0.714, 0.0081, 0.4524], ["O", 0.0986, 0.7704, 0.8692], ["O", 0.2788, 0.2433, 0.7515], ["O", 0.0295, 0.6584, 0.7686], ["O", 0.2583, 0.93, 0.3658], ["O", 0.5719, 0.8337, 0.4985], ["In", 0.2892, 0.4772, 0.7794], ["O", 0.9848, 0.1669, 0.2695], ["O", 0.9625, 0.8932, 0.7857], ["In", 0.8982, 0.8714, 0.4262], ["O", 0.5205, 0.2779, 0.8084], ["O", 0.8908, 0.7244, 0.3699], ["O", 0.3663, 0.059, 0.6833], ["In", 0.7086, 0.4129, 0.6236], ["In", 0.5377, 0.0288, 0.6647], ["O", 0.3779, 0.8266, 0.6469], ["In", 0.2975, 0.6096, 0.663], ["In", 0.079, 0.5582, 0.579], ["O", 0.7622, 0.5879, 0.7839], ["In", 0.2158, 0.0656, 0.4099], ["O", 0.0588, 0.8746, 0.6842], ["O", 0.4186, 0.9645, 0.5478], ["O", 0.2462, 0.767, 0.4449], ["O", 0.942, 0.9865, 0.8849], ["In", 0.1073, 0.0452, 0.7322], ["In", 0.596, 0.6819, 0.4698], ["O", 0.5839, 0.3689, 0.2308], ["O", 0.0793, 0.8828, 0.4533], ["In", 0.7812, 0.4672, 0.264], ["In", 0.0772, 0.7345, 0.3992], ["In", 0.4702, 0.819, 0.5688], ["In", 0.2252, 0.88, 0.5114], ["In", 0.1031, 0.9541, 0.8578], ["In", 0.3042, 0.5602, 0.3145], ["O", 0.8213, 0.7191, 0.8855], ["O", 0.1256, 0.844, 0.2568], ["O", 0.5115, 0.1543, 0.3048], ["O", 0.645, 0.7875, 0.8191], ["In", 0.5149, 0.8527, 0.2602], ["In", 0.6638, 0.1597, 0.3485], ["In", 0.7923, 0.1896, 0.5873], ["O", 0.2242, 0.9818, 0.7869], ["O", 0.8283, 0.5184, 0.6897], ["O", 0.5952, 0.9496, 0.3321], ["In", 0.1451, 0.2165, 0.3242], ["O", 0.2197, 0.0022, 0.5809], ["O", 0.4425, 0.6142, 0.7174], ["O", 0.8983, 0.8923, 0.5918], ["In", 0.4352, 0.158, 0.559], ["O", 0.5775, 0.5509, 0.4082], ["In", 0.7874, 0.1655, 0.7409], ["In", 0.8699, 0.7221, 0.5558], ["O", 0.8358, 0.1498, 0.3837], ["In", 0.6376, 0.6045, 0.8406], ["O", 0.9317, 0.0844, 0.721], ["In", 0.0781, 0.0709, 0.5808], ["O", 0.4352, 0.4824, 0.8335], ["O", 0.7865, 0.8416, 0.2921], ["O", 0.7082, 0.4656, 0.8775], ["O", 0.1228, 0.6396, 0.6564], ["O", 0.8144, 0.1929, 0.5025], ["In", 0.9736, 0.3164, 0.8361], ["O", 0.6462, 0.9591, 0.7163], ["O", 0.2667, 0.6592, 0.5411], ["O", 0.3871, 0.5073, 0.4862], ["O", 0.1707, 0.4377, 0.61], ["O", 0.1496, 0.4433, 0.7178], ["O", 0.4319, 0.9655, 0.2232], ["O", 0.1629, 0.2391, 0.5309], ["In", 0.2072, 0.8649, 0.6421], ["In", 0.3131, 0.997, 0.2857], ["O", 0.7008, 0.5763, 0.5952], ["O", 0.4519, 0.6201, 0.6053], ["O", 0.4311, 0.922, 0.792], ["In", 0.992, 0.4958, 0.7154], ["O", 0.6144, 0.2046, 0.6112], ["O", 0.6644, 0.4976, 0.3227], ["O", 0.7484, 0.7656, 0.693], ["O", 0.3521, 0.4057, 0.3311], ["O", 0.2717, 0.1578, 0.2844], ["In", 0.0561, 0.2716, 0.6666], ["In", 0.4028, 0.8512, 0.3815], ["O", 0.7134, 0.3203, 0.4078], ["In", 0.4687, 0.3147, 0.3064], ["In", 0.5069, 0.797, 0.7678], ["O", 0.1526, 0.3252, 0.8304], ["In", 0.4315, 0.093, 0.7702], ["In", 0.8167, 0.0259, 0.3159], ["O", 0.1624, 0.1653, 0.6565], ["H", 0.556, 0.2888, 0.2098], ["H", 0.7645, 0.0021, 0.2128], ["H", 0.7667, 0.6806, 0.2368], ["H", 0.5124, 0.0537, 0.2219], ["H", 0.0692, 0.5319, 0.8973], ["H", 0.8007, 0.6704, 0.9185], ["H", 0.884, 0.8955, 0.8987], ["H", 0.6525, 0.3754, 0.8628]]}, "structure_after_r2scan": {"lattice_angstrom": [[11.424, 0.0, 0.0], [-5.712, 9.894, 0.0], [0.0, 0.0, 25.287]], "sites_fractional": [["W", 0.1156, 0.7007, 0.057], ["Se", 0.7822, 0.3679, 0.9917], ["Se", 0.7808, 0.3662, 0.1238], ["W", 0.2819, 0.0324, 0.0577], ["Se", 0.9478, 0.6996, 0.9921], ["Se", 0.9503, 0.6991, 0.1242], ["W", 0.1157, 0.2006, 0.0587], ["Se", 0.7814, 0.867, 0.9936], ["Se", 0.7827, 0.8677, 0.1246], ["W", 0.2838, 0.5333, 0.0586], ["Se", 0.9496, 0.2015, 0.9921], ["Se", 0.9493, 0.2022, 0.1249], ["W", 0.4478, 0.8667, 0.0575], ["Se", 0.1176, 0.5333, 0.9928], ["Se", 0.1162, 0.5346, 0.1233], ["W", 0.4482, 0.3668, 0.0584], ["Se", 0.1158, 0.0332, 0.9931], ["Se", 0.1162, 0.0334, 0.1249], ["W", 0.6142, 0.7003, 0.0591], ["Se", 0.2819, 0.366, 0.992], ["Se", 0.2824, 0.3669, 0.1251], ["W", 0.7828, 0.0355, 0.0584], ["Se", 0.449, 0.6997, 0.9921], ["Se", 0.4481, 0.702, 0.1251], ["W", 0.615, 0.201, 0.0572], ["Se", 0.2823, 0.8674, 0.9907], ["Se", 0.2799, 0.8647, 0.1233], ["W", 0.7815, 0.5336, 0.0583], ["Se", 0.4476, 0.2004, 0.9913], ["Se", 0.4476, 0.1985, 0.1234], ["W", 0.9494, 0.8663, 0.059], ["Se", 0.6144, 0.5346, 0.9927], ["Se", 0.615, 0.5339, 0.1246], ["W", 0.9481, 0.3671, 0.0581], ["Se", 0.6158, 0.0339, 0.9915], ["Se", 0.6145, 0.0345, 0.1227], ["O", 0.9737, 0.4563, 0.8786], ["O", 0.0579, 0.7158, 0.5569], ["O", 0.7857, 0.6842, 0.48], ["In", 0.6835, 0.3778, 0.7526], ["O", 0.9384, 0.1249, 0.6028], ["O", 0.0664, 0.406, 0.4544], ["O", 0.4201, 0.2385, 0.3916], ["O", 0.3318, 0.0801, 0.4814], ["O", 0.5653, 0.401, 0.6882], ["O", 0.61, 0.2971, 0.51], ["In", 0.3728, 0.3886, 0.4143], ["O", 0.033, 0.9925, 0.3546], ["In", 0.7516, 0.5179, 0.4011], ["In", 0.3363, 0.2626, 0.8346], ["O", 0.1984, 0.5169, 0.2423], ["In", 0.003, 0.3445, 0.258], ["In", 0.0322, 0.2127, 0.4722], ["O", 0.9027, 0.0084, 0.4739], ["In", 0.3254, 0.4111, 0.5635], ["O", 0.877, 0.28, 0.6694], ["O", 0.1079, 0.3752, 0.3354], ["O", 0.417, 0.3048, 0.5947], ["O", 0.8468, 0.6618, 0.2407], ["In", 0.8233, 0.9293, 0.8248], ["O", 0.6576, 0.968, 0.6086], ["O", 0.7028, 0.8209, 0.4031], ["O", 0.6205, 0.175, 0.7271], ["O", 0.8137, 0.1047, 0.8193], ["O", 0.378, 0.6363, 0.3931], ["O", 0.8757, 0.4065, 0.5701], ["In", 0.1281, 0.6521, 0.2616], ["In", 0.5203, 0.1786, 0.4442], ["In", 0.9605, 0.3919, 0.3788], ["In", 0.8982, 0.7149, 0.7271], ["O", 0.0451, 0.5863, 0.3394], ["O", 0.1741, 0.2199, 0.4131], ["In", 0.9128, 0.5945, 0.8459], ["O", 0.7109, 0.0043, 0.237], ["O", 0.8706, 0.3526, 0.7778], ["O", 0.2663, 0.1151, 0.8882], ["In", 0.9662, 0.8277, 0.2963], ["O", 0.5524, 0.0217, 0.4216], ["O", 0.9533, 0.4859, 0.2244], ["O", 0.2981, 0.6486, 0.7866], ["In", 0.6379, 0.6733, 0.3373], ["O", 0.3259, 0.7593, 0.3023], ["In", 0.8145, 0.3649, 0.4896], ["In", 0.2595, 0.5829, 0.4634], ["In", 0.5884, 0.5891, 0.6587], ["In", 0.805, 0.9365, 0.6522], ["In", 0.2228, 0.7775, 0.8032], ["In", 0.3717, 0.2373, 0.6749], ["O", 0.8282, 0.3173, 0.307], ["O", 0.5044, 0.6595, 0.2796], ["O", 0.924, 0.5332, 0.4394], ["In", 0.7168, 0.9988, 0.4518], ["O", 0.1003, 0.7624, 0.87], ["O", 0.2803, 0.2357, 0.7511], ["O", 0.0285, 0.6477, 0.77], ["O", 0.2624, 0.921, 0.3658], ["O", 0.5754, 0.8249, 0.4983], ["In", 0.2894, 0.4637, 0.777], ["O", 0.987, 0.1563, 0.2688], ["O", 0.9629, 0.8935, 0.7868], ["In", 0.9013, 0.8623, 0.4257], ["O", 0.5247, 0.2709, 0.8086], ["O", 0.8941, 0.7152, 0.3698], ["O", 0.3689, 0.0478, 0.684], ["In", 0.7142, 0.4018, 0.6247], ["In", 0.5405, 0.0192, 0.6646], ["O", 0.3804, 0.8166, 0.6467], ["In", 0.3002, 0.5996, 0.6626], ["In", 0.0819, 0.5491, 0.5787], ["O", 0.7623, 0.5753, 0.785], ["In", 0.2187, 0.056, 0.4099], ["O", 0.0598, 0.8659, 0.6858], ["O", 0.4248, 0.956, 0.5466], ["O", 0.2502, 0.7575, 0.4445], ["O", 0.973, 0.0231, 0.8836], ["In", 0.1045, 0.0392, 0.7321], ["In", 0.5975, 0.6725, 0.4687], ["O", 0.5854, 0.3642, 0.2304], ["O", 0.0825, 0.8732, 0.4535], ["In", 0.7825, 0.4577, 0.2635], ["In", 0.0804, 0.725, 0.3991], ["In", 0.474, 0.8093, 0.5687], ["In", 0.2293, 0.8692, 0.5116], ["In", 0.1048, 0.9459, 0.8571], ["In", 0.3065, 0.5502, 0.3136], ["O", 0.8306, 0.7385, 0.8747], ["O", 0.1281, 0.8338, 0.2577], ["O", 0.5141, 0.1469, 0.3043], ["O", 0.6317, 0.7688, 0.8198], ["In", 0.5165, 0.8421, 0.2592], ["In", 0.6653, 0.1508, 0.348], ["In", 0.794, 0.1789, 0.5865], ["O", 0.2246, 0.9711, 0.7859], ["O", 0.8328, 0.5093, 0.6906], ["O", 0.5972, 0.9406, 0.3313], ["In", 0.1461, 0.2063, 0.3242], ["O", 0.2237, 0.9901, 0.5813], ["O", 0.4452, 0.5989, 0.7159], ["O", 0.9028, 0.8811, 0.5907], ["In", 0.439, 0.148, 0.559], ["O", 0.5794, 0.5406, 0.4078], ["In", 0.791, 0.1488, 0.7397], ["In", 0.8716, 0.7094, 0.5549], ["O", 0.8385, 0.1413, 0.383], ["In", 0.6347, 0.5912, 0.841], ["O", 0.9364, 0.0807, 0.7145], ["In", 0.083, 0.0606, 0.5799], ["O", 0.4329, 0.4709, 0.833], ["O", 0.789, 0.8329, 0.2924], ["O", 0.7123, 0.4727, 0.8828], ["O", 0.1251, 0.6305, 0.6565], ["O", 0.8157, 0.1832, 0.5015], ["In", 0.9713, 0.2964, 0.8365], ["O", 0.645, 0.9443, 0.7148], ["O", 0.27, 0.6533, 0.5404], ["O", 0.3898, 0.4977, 0.4861], ["O", 0.1744, 0.4294, 0.6078], ["O", 0.15, 0.4301, 0.7152], ["O", 0.4315, 0.9547, 0.224], ["O", 0.1695, 0.2291, 0.5297], ["In", 0.2087, 0.8557, 0.644], ["In", 0.3156, 0.9884, 0.2858], ["O", 0.705, 0.5643, 0.5955], ["O", 0.4562, 0.6107, 0.6043], ["O", 0.4334, 0.9117, 0.795], ["In", 0.9958, 0.486, 0.7161], ["O", 0.6155, 0.1937, 0.611], ["O", 0.6675, 0.4882, 0.323], ["O", 0.7519, 0.7547, 0.6918], ["O", 0.3541, 0.3963, 0.3308], ["O", 0.2731, 0.1482, 0.2847], ["In", 0.0561, 0.2612, 0.6631], ["In", 0.4059, 0.8413, 0.3811], ["O", 0.7163, 0.3118, 0.4075], ["In", 0.4709, 0.3066, 0.3058], ["In", 0.5053, 0.7865, 0.7653], ["O", 0.1544, 0.3141, 0.8288], ["In", 0.4344, 0.0827, 0.7721], ["In", 0.8181, 0.0171, 0.3147], ["O", 0.1673, 0.1571, 0.6551], ["H", 0.5567, 0.2833, 0.2098], ["H", 0.7639, 0.9872, 0.2116], ["H", 0.7683, 0.6721, 0.236], ["H", 0.5122, 0.0427, 0.2209], ["H", 0.0494, 0.5033, 0.9025], ["H", 0.8274, 0.7369, 0.9129], ["H", 0.9376, 0.9936, 0.9187], ["H", 0.6608, 0.3795, 0.8705]]}, "definitions": "The barrier for holes is the channel's valence edge less the insulator's, and that for electrons is the insulator's conduction edge less the channel's. By our own rule, the glass's valence edge passes over one filled level for every 20 anions, which in oxides usually puts it 0.2 to 0.7 eV under the highest, and with nitrogen can put it further. Its conduction edge passes over up to as many empty levels that are spread over fewer than ten atoms.", "run_times": ["r²SCAN and HSE06 on the channel in our DFT code, 2 runs (3 to 12 atoms): 24 to 45 s each on 16 vCPUs (AMD EPYC, Intel Xeon).", "melt, quench and vibrations of the glass with PET-MAD, 6 runs (115 atoms): 1,498 to 3,510 s each on 4 vCPUs (AMD EPYC, Intel Xeon).", "r²SCAN relaxation of the glass in our DFT code, 6 runs (115 atoms): 99 to 531 s each on 16 vCPUs (AMD EPYC, Intel Xeon).", "levels of the glass in our DFT code, once with HSE06 and twice with dielectric-dependent PBE0, 6 runs (115 atoms): 359 to 813 s each on 16 vCPUs (AMD EPYC, Intel Xeon).", "melt and quench of the film with PET-MAD, 16 runs (152 atoms): 2,346 to 2,869 s each on 4 vCPUs (AMD EPYC).", "relaxation of the sheet on the film with PET-MAD and D3, 16 runs (188 atoms): 472 to 1,259 s each on 4 vCPUs (AMD EPYC).", "r²SCAN+rVV10 relaxation of the stack in our DFT code, 16 runs (188 atoms): 84 to 374 s each on 16 vCPUs (AMD EPYC, Intel Xeon)."]}